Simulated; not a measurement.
{"material": "amorphous SiO₂/largely crystalline HfO₂ with an oxide layer of 75% Zr and 25% Hg", "family": "dipole layers between amorphous silica and largely crystalline hafnia", "design": {"dopant": "Zr", "codopant": "Hg", "share": 25}, "added_cations_1e14_per_cm2": {"Hg": 1.81, "Zr": 5.44}, "method": "Learned potentials made this structure. NEP89 quenched the two films, and PET-MAD relaxed them, and then, with every mass set to 25 u, melted the middle of the stack at 5000 K, held it at 3200 K for 4.5 ps, cooled it to 1400 K in 9 ps and then to 100 K, and relaxed it. r²SCAN at 500 eV (PAW, Γ point, dipole correction) then relaxed it for up to 12 steps, towards 0.12 eV/Å. Atoms tagged 0 stayed where the potentials put them, and those tagged 2 moved as one body. The undoped stacks' and crystalline oxides' values were calculated beforehand in the DFT code, with the same PAW files. A threshold shift is the vacuum step of a blank, which is the same stack with a layer of HfO₂, less this stack's.", "check_against_measurements": "This method missed its check: for six elements, differences between mean shifts were 0.32 V off, where 0.25 was allowed and predicting no change gives 0.44. That supports a large change's direction, and not its size. The other quantities are unchecked. No measured shift was compared for Hg. No measured shift was compared for Zr.", "limits": "There is no silicon channel, gate metal or fixed charge, and the layer was put at the interface by hand. The potentials have no explicit long-range electrostatics. PET-MAD's energies favour large dipoles more than r²SCAN's do, so it probably exaggerates differences between layers. The slab's free faces can set its gap. The melt's height is fixed by an assumed volume for each oxide, which the added thickness mostly repeats.", "note": "This is one small glass. Its step scatters from glass to glass by 0.6 to 1.2 V, depending on the layer, so only the mean of many is a prediction. A state's shares are as the DFT code divides it among the atoms, and another division would give other shares.", "zero_of_the_shifts": "The blank only adds HfO₂ to HfO₂, which should shift nothing, yet its vacuum step lies 0.26 ± 0.05 V from that of the stack with no layer, for an unknown cause. So the zero of these shifts is unsure by about that much, and those from the blank were mostly more negative than the measured ones.", "threshold_shift_of_all_cells_V": {"mean": -0.465, "standard_error": 0.078, "cells": 104, "mean_from_the_stack_with_no_layer": -0.166}, "left_out_of_the_mean_because": "the gap was under 0.2 eV", "r2SCAN": {"vacuum_step_hafnia_less_silica_eV": -0.667, "slab_gap_eV": 0.051, "highest_filled_state_shares": {"O": 0.95, "Si": 0.0, "Hf": 0.04, "Zr": 0.0, "Hg": 0.01}, "lowest_empty_state_shares": {"O": 0.51, "Si": 0.0, "Hf": 0.03, "Zr": 0.02, "Hg": 0.45}, "threshold_shift_V": -0.795, "largest_force_left_eV_per_angstrom": 0.623, "dopants": {"Hg": {"effective_coordination_number": 3.38, "oxygen_bond_angstrom": 2.275, "share_of_its_oxygens_on_Si": 0.0, "share_of_its_oxygens_on_Hf": 0.71}, "Zr": {"effective_coordination_number": 5.13, "oxygen_bond_angstrom": 2.073, "share_of_its_oxygens_on_Si": 0.5, "share_of_its_oxygens_on_Hf": 0.5}}, "Si_O_Si_bridges": 40, "oxygens_on_one_Si": 16, "O_O_bonds": 0}, "structure_from_the_learned_potentials": {"cell_angstrom": [10.5, 10.5, 29.0], "elements": "O Si O O O O O O O O O O O Si Si Si O O Si Si O O O O Si Si O Si Si O Si O Si O O O O Si O Si Si O O O Si O O O O O Si O O O O O O O Si O Si O Si O O Si Si Si Si O O O Hf O O Hf Hf O O O O O O O O O O O O Hf O O O Hf O Hf O O O O O O Hf O Hf O O Hf Hf Hf O O Hf O O O Hf Hf O O O O Hf O Hf Hf O Hf O Hf O Hf O O Hf Hf O O O Hf O O O Hf O Zr O Hg O O Zr Zr O O O Zr O O O O O Zr O Hg O Zr", "tags": "0110011100010000110011011111000110010011100000101001011000011110001100111112112222211121222111121121222111221121222211221121212211222112221112121111111111111111111111", "positions_angstrom": [[9.02, 7.674, 5.941], [10.024, 7.832, 11.17], [3.365, 7.421, 10.582], [6.569, 7.898, 8.551], [5.704, 0.952, 7.592], [1.096, 0.853, 13.435], [2.253, 9.337, 12.462], [2.351, 1.33, 10.048], [7.184, 9.766, 6.003], [5.627, 4.313, 5.375], [6.888, 3.154, 7.26], [9.973, 1.65, 10.876], [9.786, 10.264, 5.9], [10.114, 6.482, 6.279], [3.222, 9.884, 6.221], [6.782, 3.162, 5.631], [10.296, 9.352, 11.739], [1.448, 7.607, 14.514], [4.653, 4.762, 6.64], [9.652, 3.538, 5.915], [5.484, 6.009, 10.13], [0.698, 7.274, 10.227], [3.261, 10.345, 7.773], [5.708, 2.628, 9.641], [4.236, 6.176, 11.148], [2.088, 7.802, 9.654], [1.847, 9.435, 9.63], [6.163, 4.997, 12.994], [9.175, 4.836, 8.537], [6.327, 1.685, 5.141], [5.993, 0.391, 6.069], [7.049, 9.901, 10.151], [3.81, 9.488, 12.886], [0.166, 2.249, 5.774], [3.303, 5.57, 6.216], [9.296, 3.792, 12.367], [5.41, 5.811, 7.606], [2.508, 6.942, 6.633], [4.77, 9.457, 11.548], [5.542, 2.572, 11.258], [7.775, 8.762, 9.275], [2.224, 7.022, 8.226], [3.272, 8.268, 6.141], [9.987, 6.098, 7.871], [8.67, 9.215, 6.431], [1.891, 0.118, 5.6], [8.64, 7.84, 10.306], [4.352, 3.371, 7.477], [6.233, 1.214, 11.783], [10.084, 5.055, 5.469], [0.534, 0.724, 6.303], [9.84, 4.262, 9.89], [1.067, 7.062, 5.922], [3.976, 2.651, 11.659], [6.297, 3.891, 11.814], [8.748, 9.251, 8.053], [8.274, 3.358, 5.06], [9.363, 3.619, 7.499], [5.638, 2.512, 8.066], [3.111, 5.027, 11.295], [6.273, 10.098, 11.579], [4.164, 8.43, 14.1], [10.157, 3.242, 11.127], [4.597, 10.316, 5.501], [0.81, 0.624, 7.933], [6.348, 6.304, 8.806], [2.741, 3.646, 12.059], [9.877, 6.028, 16.817], [2.168, 0.381, 8.822], [7.698, 5.417, 8.801], [6.957, 9.28, 12.782], [1.276, 3.246, 11.49], [9.475, 5.364, 13.583], [0.338, 9.93, 15.798], [6.801, 1.149, 19.732], [1.961, 0.944, 23.508], [2.722, 1.574, 17.615], [5.006, 6.121, 12.596], [3.71, 7.343, 23.94], [3.71, 10.15, 23.88], [7.209, 10.152, 23.888], [7.212, 2.093, 23.938], [3.711, 4.9, 23.885], [9.119, 8.602, 14.145], [9.238, 2.106, 19.125], [3.812, 3.618, 20.264], [8.951, 4.947, 21.932], [3.339, 5.543, 15.315], [8.96, 7.668, 22.124], [8.96, 0.946, 23.51], [5.459, 10.195, 21.926], [0.156, 4.153, 14.678], [4.047, 0.474, 13.466], [5.447, 10.129, 19.782], [8.882, 9.986, 18.035], [1.961, 6.194, 23.512], [7.223, 3.748, 20.264], [7.28, 9.065, 20.255], [8.95, 10.195, 21.926], [5.181, 9.011, 18.155], [7.209, 4.902, 23.894], [5.46, 4.946, 21.931], [5.462, 0.945, 23.512], [0.974, 5.775, 16.653], [5.576, 2.909, 19.451], [3.804, 8.975, 20.309], [3.71, 2.091, 23.938], [0.212, 3.531, 22.412], [8.737, 0.38, 19.792], [2.078, 4.512, 19.753], [1.958, 4.942, 21.93], [3.775, 3.04, 15.951], [3.713, 8.78, 22.409], [1.962, 2.416, 22.12], [5.461, 7.668, 22.127], [1.958, 10.191, 21.925], [0.35, 9.435, 17.681], [9.082, 4.113, 19.483], [0.208, 10.15, 23.878], [0.212, 7.343, 23.938], [1.371, 2.182, 15.991], [5.755, 3.821, 17.756], [0.211, 8.78, 22.408], [9.826, 7.496, 17.613], [7.211, 3.536, 22.415], [6.308, 7.646, 17.194], [7.212, 7.344, 23.94], [3.712, 3.531, 22.412], [0.376, 3.634, 20.323], [3.416, 7.819, 18.718], [0.212, 2.091, 23.937], [8.959, 6.197, 23.515], [5.463, 2.418, 22.126], [9.846, 5.999, 19.855], [8.929, 7.61, 19.517], [5.462, 6.196, 23.516], [8.961, 2.419, 22.124], [0.21, 4.901, 23.883], [6.183, 6.538, 15.519], [1.858, 4.168, 15.834], [1.384, 0.433, 18.427], [1.961, 7.665, 22.122], [2.211, 3.644, 17.948], [7.21, 8.785, 22.412], [3.294, 0.396, 16.158], [3.062, 7.502, 15.515], [5.898, 4.16, 14.341], [8.164, 0.313, 15.774], [4.367, 1.241, 18.93], [10.269, 9.093, 20.0], [2.884, 1.56, 14.598], [1.043, 0.516, 11.459], [10.072, 6.79, 12.395], [2.455, 6.376, 19.519], [9.042, 6.213, 15.414], [0.472, 9.225, 13.949], [7.504, 5.928, 13.158], [2.631, 3.516, 13.666], [7.341, 6.819, 18.57], [7.029, 9.004, 15.881], [9.24, 4.729, 17.583], [5.084, 4.696, 16.066], [4.44, 6.685, 17.364], [9.607, 2.314, 15.207], [2.199, 8.38, 17.289], [7.33, 7.91, 14.182]]}, "structure_after_r2SCAN": {"cell_angstrom": [10.5, 10.5, 29.0], "elements": "O Si O O O O O O O O O O O Si Si Si O O Si Si O O O O Si Si O Si Si O Si O Si O O O O Si O Si Si O O O Si O O O O O Si O O O O O O O Si O Si O Si O O Si Si Si Si O O O Hf O O Hf Hf O O O O O O O O O O O O Hf O O O Hf O Hf O O O O O O Hf O Hf O O Hf Hf Hf O O Hf O O O Hf Hf O O O O Hf O Hf Hf O Hf O Hf O Hf O O Hf Hf O O O Hf O O O Hf O Zr O Hg O O Zr Zr O O O Zr O O O O O Zr O Hg O Zr", "tags": "0110011100010000110011011111000110010011100000101001011000011110001100111112112222211121222111121121222111221121222211221121212211222112221112121111111111111111111111", "positions_angstrom": [[9.02, 7.674, 5.941], [9.999, 8.204, 11.207], [3.391, 7.556, 10.568], [6.569, 7.898, 8.551], [5.704, 0.952, 7.592], [1.016, 1.377, 13.504], [2.094, 9.837, 12.505], [2.387, 1.425, 9.971], [7.184, 9.766, 6.003], [5.627, 4.313, 5.375], [6.888, 3.154, 7.26], [9.873, 1.918, 11.032], [9.786, 10.264, 5.9], [10.114, 6.482, 6.279], [3.222, 9.884, 6.221], [6.782, 3.162, 5.631], [10.239, 9.764, 11.665], [1.051, 8.35, 14.622], [4.653, 4.762, 6.64], [9.652, 3.538, 5.915], [5.523, 6.054, 10.16], [0.705, 7.426, 10.434], [3.261, 10.345, 7.773], [5.783, 2.685, 9.652], [4.246, 6.296, 11.112], [2.065, 7.847, 9.656], [1.844, 9.469, 9.615], [6.139, 5.128, 13.027], [9.175, 4.836, 8.537], [6.327, 1.685, 5.141], [5.993, 0.391, 6.069], [6.867, 9.945, 10.088], [3.631, 9.903, 13.033], [0.166, 2.249, 5.774], [3.303, 5.57, 6.216], [9.595, 4.241, 12.442], [5.41, 5.811, 7.606], [2.508, 6.942, 6.633], [4.586, 9.783, 11.704], [5.614, 2.646, 11.268], [7.714, 8.837, 9.254], [2.224, 7.022, 8.226], [3.272, 8.268, 6.141], [9.987, 6.098, 7.871], [8.67, 9.215, 6.431], [1.891, 0.118, 5.6], [8.647, 8.045, 10.327], [4.352, 3.371, 7.477], [6.27, 1.273, 11.83], [10.084, 5.055, 5.469], [0.534, 0.724, 6.303], [9.896, 4.39, 9.896], [1.067, 7.062, 5.922], [4.035, 2.774, 11.618], [6.361, 3.947, 11.928], [8.748, 9.251, 8.053], [8.274, 3.358, 5.06], [9.363, 3.619, 7.499], [5.638, 2.512, 8.066], [3.116, 5.143, 11.153], [6.166, 10.155, 11.553], [3.81, 8.831, 14.26], [10.233, 3.48, 11.176], [4.597, 10.316, 5.501], [0.81, 0.624, 7.933], [6.348, 6.304, 8.806], [2.827, 3.797, 11.987], [9.796, 7.01, 16.79], [2.168, 0.381, 8.822], [7.698, 5.417, 8.801], [6.808, 9.115, 12.606], [1.374, 3.288, 11.423], [9.446, 5.793, 13.632], [0.072, 10.875, 15.77], [6.767, 2.181, 19.836], [1.944, 2.084, 23.586], [2.761, 2.412, 17.809], [4.966, 6.203, 12.59], [3.693, 8.483, 24.017], [3.693, 11.29, 23.958], [7.192, 11.292, 23.966], [7.195, 3.233, 24.016], [3.694, 6.041, 23.963], [8.748, 9.693, 14.232], [9.257, 3.176, 19.225], [3.79, 4.715, 20.341], [8.934, 6.087, 22.01], [3.165, 6.11, 15.396], [8.942, 8.809, 22.202], [8.943, 2.087, 23.588], [5.442, 11.335, 22.004], [-0.015, 4.757, 14.972], [3.874, 0.874, 13.66], [5.421, 11.098, 19.859], [8.711, 11.222, 17.91], [1.944, 7.335, 23.59], [7.189, 4.822, 20.314], [7.249, 10.09, 20.3], [8.932, 11.336, 22.004], [5.144, 9.917, 18.246], [7.191, 6.043, 23.971], [5.442, 6.087, 22.009], [5.445, 2.086, 23.59], [0.911, 6.712, 16.641], [5.538, 3.922, 19.607], [3.738, 10.068, 20.372], [3.693, 3.231, 24.016], [0.194, 4.672, 22.49], [8.669, 1.489, 19.848], [2.066, 5.608, 19.874], [1.941, 6.083, 22.008], [3.59, 3.697, 16.102], [3.695, 9.921, 22.487], [1.944, 3.556, 22.198], [5.444, 8.808, 22.204], [1.941, 11.332, 22.003], [0.259, 10.408, 17.726], [9.035, 5.191, 19.547], [0.191, 11.291, 23.956], [0.194, 8.483, 24.016], [1.314, 2.843, 16.16], [5.608, 4.698, 17.822], [0.194, 9.92, 22.486], [9.638, 8.501, 17.528], [7.194, 4.676, 22.493], [5.954, 8.374, 17.182], [7.195, 8.485, 24.018], [3.694, 4.672, 22.49], [0.33, 4.813, 20.397], [3.246, 8.984, 18.752], [0.195, 3.232, 24.015], [8.942, 7.337, 23.593], [5.446, 3.559, 22.204], [9.678, 7.119, 19.876], [8.668, 8.626, 19.451], [5.445, 7.336, 23.594], [8.944, 3.56, 22.202], [0.192, 6.041, 23.961], [6.112, 6.996, 15.628], [1.716, 4.858, 16.131], [1.411, 1.235, 18.56], [1.944, 8.806, 22.2], [2.077, 4.522, 18.106], [7.193, 9.926, 22.49], [3.318, 1.135, 16.438], [2.634, 8.03, 15.694], [5.82, 4.417, 14.441], [7.993, 0.707, 15.865], [4.351, 2.227, 19.102], [10.013, 10.196, 19.729], [2.807, 2.094, 14.763], [1.082, 0.917, 11.452], [9.83, 7.428, 12.625], [2.389, 7.475, 19.549], [9.012, 7.073, 15.318], [0.196, 9.889, 13.904], [7.466, 6.065, 13.286], [2.704, 3.857, 13.587], [7.137, 7.744, 18.531], [6.672, 9.509, 15.715], [9.205, 5.752, 17.63], [4.988, 5.258, 16.019], [4.065, 7.696, 17.361], [9.847, 2.562, 15.175], [1.913, 9.279, 17.312], [7.363, 8.212, 14.273]]}, "run_times": ["melt and quench of 2 cells with the learned potential PET-MAD, 64 runs (166 atoms): 2,075 to 6,027 s each on 4 vCPUs (AMD EPYC, Intel Xeon).", "r²SCAN relaxation, 120 runs (166 atoms): 161 to 1,134 s each on 16 vCPUs (AMD EPYC, Intel Xeon).", "HSE06 single point, 3 runs (166 atoms): 475 to 554 s each on 16 vCPUs (AMD EPYC)."]}